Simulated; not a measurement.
{"formula": "NbFe", "space_group": "Pm-3m", "property": "relaxed structure and formation energy", "method": {"name": "r²SCAN", "program": "dft", "known_error": "On magnetic metals in our tests, it missed measured formation enthalpies by 0.08 eV per atom and volumes by 2% on average. Its competing phases and elements may have used any of our builds. Put on one zero, their energies agreed within 0.13 meV per atom in nine of ten, but about one magnetic run in fifty ended in another state."}, "notes": ["The hull is built from a list of measured and predicted phases of these elements, in the same method. Most of those were relaxed by a learned potential and then loosely by DFT, which in a few left the potential's cell as it was.", "In our tests the cohesive energies of 22 transition metals missed by 0.4 eV per atom on average, and a compound carries its elements' errors in proportion.", "The states at the Fermi level are averaged over about 0.1 eV.", "The formation energy is relative to bcc Nb and ferromagnetic bcc Fe.", "r²SCAN puts the magnetic metals Cr, Fe and Co too low in energy beside many of their compounds, so one that has been made can seem unstable, most of all where that element is among its competing phases. In our tests, the formation energies of CoSb, Co₂P, Zr₂Co, HfCo₂, FeGe, FeSi and Cr₃Si lay about 0.1 to 0.2 eV per atom above measured ones, but those of Pt's alloys with Cr or Fe (CrPt₃, FePt, FePt₃ and Fe₃Pt) lay about as far below.", "r²SCAN can give a metal moments that are too large, or that the real one lacks, and can choose the wrong order."], "caution": "Some of these results are doubtful; see the notes after them.", "values": {"formation_energy_eV_per_atom": 0.06, "energy_above_hull_meV_per_atom": 91, "cohesive_energy_eV_per_atom": 5.49, "band_gap_eV": 0.0, "states_at_fermi_level_per_eV_per_atom": 0.84, "unenhanced_sommerfeld_coefficient_mJ_per_K2_per_mol_of_atoms": 1.99, "density_g_per_cm3": 8.46, "volume_Å3_per_atom": 14.61, "magnetic_order": "ferromagnetic", "kind_of_order_is_decided_in_this_method": false, "net_moment_μB_per_formula_unit": 1.1, "dimensions_of_bonding": 3, "is_polar": false, "nearest_neighbours_Å": {"Nb–Fe": 2.67}, "neighbours": {"Nb": "8 Fe at 2.67 Å and 6 Nb at 3.08 Å", "Fe": "8 Nb at 2.67 Å and 6 Fe at 3.08 Å"}, "lowest_mixture_of_other_formulas": [{"formula": "Nb6Fe7", "space_group": "R-3m", "share_of_atoms": 0.929, "formation_energy_eV_per_atom": -0.033, "structure_is_from": "the Materials Project"}, {"formula": "Nb", "share_of_atoms": 0.071}], "energy_above_that_mixture_meV_per_atom": 91}, "structure": {"cell": {"a": 3.08}, "sites": [["Nb", "1a", 0, 0, 0], ["Fe", "1b", 0.5, 0.5, 0.5]], "relaxed_in": "r²SCAN", "before_relaxation": {"source": "a guess, made by putting other elements into a known structure and scaling its cell", "space_group": "P4/mmm", "cell": {"a": 2.935, "c": 3.293}, "sites": [["Nb", "1a", 0, 0, 0], ["Fe", "1d", 0.5, 0.5, 0.5]]}}, "notes_on_the_results": {"notes": ["DFT reaches this structure both by itself and after a learned potential has taken the relaxation's first steps. No distortion of lower symmetry was looked for, except any that an order of spins or orbitals brings, so the crystal may be unstable against one.", "The crystal's relaxation began in space group P4/mmm with 2 atoms in the primitive cell, and ended within 0.03 Å of the higher symmetry of space group Pm-3m.", "Another structure of this formula, one from the Materials Project in space group R-3m, lies 86 meV per atom below the crystal. That structure has a formation energy of −0.025 eV per atom and 14.8 Å³ per atom, and is listed with 26 atoms in its primitive cell. On its own mesh of k-points, that structure's gap is zero in r²SCAN.", "The relaxed crystal is itself among the listed phases, one built by analogy with a form of NbRu.", "The magnetic order is undecided, since the lowest states are too close to rank with confidence."]}, "run_times": {"relaxation_and_ground_state": ["The learned potential PET-OMat, first guess at the structure, which DFT may not use (2 atoms): 9 s on 4 vCPUs (AMD EPYC).", "r²SCAN single point, 5 runs (2 atoms, spin-polarised): from 8 s (288 k-points) to 23 s (2,420 k-points, light settings) on 4 vCPUs (Intel Xeon), summing to 72 s.", "r²SCAN relaxation, 5 runs (spin-polarised): from 6 s (2 atoms, 1,134 k-points, 3 steps) to 24 s (4 atoms, 576 k-points, 6 steps) on 4 vCPUs, summing to 87 s.", "r²SCAN relaxation, 5 runs (spin-polarised): from 15 s (8 atoms, 288 k-points, 5 steps) to 26 s (4 atoms, 3,600 k-points, 5 steps) on 16 vCPUs (Intel Xeon), summing to 1.8 min.", "r²SCAN single point, 13 runs (light settings): from 3 s (2 atoms, 2,420 k-points) to 33 s (8 atoms, 648 k-points, spin-polarised) on 4 vCPUs, summing to 2.8 min.", "r²SCAN single point, 2 runs (8 atoms, spin-polarised): 14 s (768 k-points, light settings) and 25 s (1,800 k-points) on 16 vCPUs (Intel Xeon).", "r²SCAN single point with band energies (2 atoms, 7,200 k-points, bands at 594 k-points, spin-polarised): 47 s on 4 vCPUs (Intel Xeon).", "Together these used 64 vCPU-minutes."]}}